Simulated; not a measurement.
{"formula": "CuCd2InSe4", "space_group": "Cm", "property": "relaxed structure and formation energy", "method": {"name": "r²SCAN+rVV10", "program": "dft", "known_error": "On compounds with a large volume per atom in our tests, it missed measured formation enthalpies by 0.06 eV per atom and volumes by 1.7% on average. Its competing phases and elements may have used one too. Put on one zero, their energies agreed within 0.13 meV per atom in nine of ten, but about one magnetic run in fifty ended in another state."}, "notes": ["A learned potential took the relaxation's first steps, and DFT finished it. No distortion of lower symmetry was looked for, except any that an order of spins or orbitals brings, so the crystal may be unstable against one.", "The hull is built from a list of measured and predicted phases of these elements, in the same method. Most of those were relaxed by a learned potential and then loosely by DFT, which in a few left the potential's cell as it was.", "In our tests the cohesive energies of 22 transition metals missed by 0.4 eV per atom on average, and a compound carries its elements' errors in proportion.", "A label such as Cd1 counts that element's sites, in the structure's order.", "The formation energy is relative to fcc Cu, hcp Cd, fcc In and trigonal Se.", "Our list of phases has no other structure of this formula, so none was compared.", "The relaxed crystal is itself among the listed phases, one from the Materials Project.", "r²SCAN+rVV10 puts Cu's and Ag's filled d levels too high, so such a compound's gap is typically 0.6 to 1.1 eV too narrow, and can close."], "caution": "Some of these results are doubtful; see the notes after them.", "structure": {"cell": {"a": 15.598, "b": 4.194, "c": 7.246, "beta": 117.7}, "sites": [["Cu", "2a", 0, 0, 0], ["Cd", "2a", 0.2462, 0, 0.8856], ["Cd", "2a", 0.7439, 0, 0.4133], ["In", "2a", 0.4993, 0, 0.4722], ["Se", "2a", 0.0536, 0, 0.727], ["Se", "2a", 0.3108, 0, 0.2961], ["Se", "2a", 0.5544, 0, 0.1859], ["Se", "2a", 0.8244, 0, 0.8156]], "relaxed_in": "r²SCAN+rVV10", "before_relaxation": {"source": "a calculated one from the Materials Project", "space_group": "Cm", "cell": {"a": 15.824, "b": 4.268, "c": 7.404, "beta": 117.81}, "sites": [["Cu", "2a", 0, 0, 0], ["Cd", "2a", 0.2514, 0, 0.8985], ["Cd", "2a", 0.7456, 0, 0.4155], ["In", "2a", 0.5037, 0, 0.4833], ["Se", "2a", 0.0568, 0, 0.7358], ["Se", "2a", 0.3139, 0, 0.304], ["Se", "2a", 0.5549, 0, 0.1912], ["Se", "2a", 0.8244, 0, 0.8158]]}}, "values": {"formation_energy_eV_per_atom": -0.603, "energy_above_hull_meV_per_atom": 28, "cohesive_energy_eV_per_atom": 3.13, "band_gap_eV": 0.0, "states_at_fermi_level_per_eV_per_atom": 0.005, "unenhanced_sommerfeld_coefficient_mJ_per_K2_per_mol_of_atoms": 0.012, "density_g_per_cm3": 5.69, "volume_Å3_per_atom": 26.23, "magnetic_order": "none", "dimensions_of_bonding": 3, "is_polar": true, "nearest_neighbours_Å": {"Cu–Se": 2.42, "Cd–Se": 2.58, "In–Se": 2.59}, "neighbours": {"Cu": "4 Se (2 at 2.42, 1 at 2.43 and 1 at 2.48 Å) [CuSe₄ tetrahedron, angles 106 to 120°]", "Cd1 and Cd2": "4 Se at 2.58 to 2.67 Å [CdSe₄ tetrahedron, angles 104 to 121°]", "In": "4 Se (1 at 2.59, 1 at 2.60 and 2 at 2.66 Å) [InSe₄ tetrahedron, angles 104 to 116°]", "Se1": "1 Cu at 2.48 Å, 2 In at 2.66 Å and 1 Cd at 2.67 Å", "Se2": "1 In at 2.60 Å and 3 Cd (2 at 2.65 and 1 at 2.66 Å)", "Se3": "2 Cu at 2.42 Å, 1 In at 2.59 Å and 1 Cd at 2.63 Å", "Se4": "1 Cu at 2.43 Å and 3 Cd (1 at 2.58 and 2 at 2.59 Å)"}, "shortest_distances_of_other_pairs_Å": {"Cd–Cd": 4.0}, "lowest_mixture_of_other_formulas": [{"formula": "CdSe", "space_group": "P6_3mc", "share_of_atoms": 0.5, "formation_energy_eV_per_atom": -0.726, "structure_is_from": "the Materials Project"}, {"formula": "CuInSe2", "space_group": "I-42d", "share_of_atoms": 0.5, "formation_energy_eV_per_atom": -0.537, "structure_is_from": "the Materials Project"}], "energy_above_that_mixture_meV_per_atom": 28}, "measured": ["Measured on CuCd2InSe4 (alloy, F-43m): band gap 1.05 eV."], "notes_on_the_results": {"notes": ["The states at the Fermi level are averaged over about 0.1 eV. The mesh of k-points doesn't resolve so few, so they and the Sommerfeld coefficient are only rough.", "No lower state came from starting with parallel spins.", "Any gap is under 0.05 eV, as the valence and conduction bands touch or nearly do. They are at most 0.01 eV apart."]}, "run_times": {"relaxation_and_ground_state": ["r²SCAN+rVV10 single point, 2 runs (8 atoms): 18 s (48 k-points, spin-polarised) and 20 s (160 k-points, light settings) on 4 vCPUs (AMD EPYC).", "r²SCAN+rVV10 single point, 3 runs (8 atoms): from 8 s (160 k-points, spin-polarised, light settings) to 20 s (432 k-points) on 16 vCPUs (AMD EPYC), summing to 39 s.", "r²SCAN+rVV10 relaxation (8 atoms, 200 k-points, 5 steps): 10 s on 16 vCPUs (AMD EPYC).", "r²SCAN+rVV10 single point with band energies, 3 runs (8 atoms, 240 k-points): from 7 s (bands at 19 k-points) to 21 s (bands at 283 k-points) on 16 vCPUs (AMD EPYC), summing to 38 s.", "Together these used 26 vCPU-minutes."]}}